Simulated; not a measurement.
{"material": "amorphous SiO₂/largely crystalline HfO₂ with an oxide layer of 50% Mg and 50% Sc", "family": "dipole layers between amorphous silica and largely crystalline hafnia", "design": {"dopant": "Sc", "codopant": "Mg", "share": 50}, "added_cations_1e14_per_cm2": {"Mg": 3.63, "Sc": 3.63}, "method": "Learned potentials made this structure. NEP89 quenched the two films, and PET-MAD relaxed them, and then, with every mass set to 25 u, melted the middle of the stack at 5000 K, held it at 3200 K for 4.5 ps, cooled it to 1400 K in 9 ps and then to 100 K, and relaxed it. r²SCAN at 500 eV (PAW, Γ point, dipole correction) then relaxed it for up to 12 steps, towards 0.12 eV/Å. Atoms tagged 0 stayed where the potentials put them, and those tagged 2 moved as one body. The undoped stacks' and crystalline oxides' values were calculated beforehand in the DFT code, with the same PAW files. A threshold shift is the vacuum step of a blank, which is the same stack with a layer of HfO₂, less this stack's.", "check_against_measurements": "This method missed its check: for six elements, differences between mean shifts were 0.32 V off, where 0.25 was allowed and predicting no change gives 0.44. That supports a large change's direction, and not its size. The other quantities are unchecked. Measured with Sc alone, in other stacks: −0.05 V for a whole film of its oxide, with fixed charge taken out (Adachi et al., ECS Transactions 11(4), 157, 2007).", "limits": "There is no silicon channel, gate metal or fixed charge, and the layer was put at the interface by hand. The potentials have no explicit long-range electrostatics. PET-MAD's energies favour large dipoles more than r²SCAN's do, so it probably exaggerates differences between layers. The slab's free faces can set its gap. The melt's height is fixed by an assumed volume for each oxide, which the added thickness mostly repeats.", "note": "This is one small glass. Its step scatters from glass to glass by 0.6 to 1.2 V, depending on the layer, so only the mean of many is a prediction. A state's shares are as the DFT code divides it among the atoms, and another division would give other shares.", "zero_of_the_shifts": "The blank only adds HfO₂ to HfO₂, which should shift nothing, yet its vacuum step lies 0.26 ± 0.05 V from that of the stack with no layer, for an unknown cause. So the zero of these shifts is unsure by about that much, and those from the blank were mostly more negative than the measured ones.", "threshold_shift_of_all_cells_V": {"mean": -0.277, "standard_error": 0.072, "cells": 128, "mean_from_the_stack_with_no_layer": -0.012}, "r2SCAN": {"vacuum_step_hafnia_less_silica_eV": -1.866, "slab_gap_eV": 4.099, "highest_filled_state_shares": {"O": 0.94, "Si": 0.03, "Hf": 0.02, "Mg": 0.0, "Sc": 0.02}, "lowest_empty_state_shares": {"O": 0.46, "Si": 0.0, "Hf": 0.47, "Mg": 0.01, "Sc": 0.06}, "threshold_shift_V": 0.576, "largest_force_left_eV_per_angstrom": 0.775, "dopants": {"Mg": {"effective_coordination_number": 4.43, "oxygen_bond_angstrom": 2.03, "share_of_its_oxygens_on_Si": 0.39, "share_of_its_oxygens_on_Hf": 0.72}, "Sc": {"effective_coordination_number": 4.98, "oxygen_bond_angstrom": 2.083, "share_of_its_oxygens_on_Si": 0.11, "share_of_its_oxygens_on_Hf": 0.89}}, "Si_O_Si_bridges": 45, "oxygens_on_one_Si": 7, "O_O_bonds": 0}, "structure_from_the_learned_potentials": {"cell_angstrom": [10.5, 10.5, 29.0], "elements": "O Si O Si O O O Si Si Si Si O O O O O O O Si O O O O O O O O Si Si O O O Si Si Si Si O O O O O Si O Si Si O O Si O O O Si Si Si O O Si O O O O O O O O O O Si Si O O Si O O O Hf Hf O O O O Hf Hf O O Hf O O O Hf Hf O Hf O O O O O O Hf Hf Hf O Hf Hf O O O O O O O O O Hf Hf Hf O O O O Hf Hf O O O Hf O O Hf O Hf Hf O Hf O O O O Hf O O O O O Mg Sc O O O O O Mg O O Sc Sc O Mg O Mg Sc", "tags": "000111001000100001110011001000101100001100001110000111111100111110111110122111221122221221111121112222111211111111122221222222111121212122122222111111111111111111", "positions_angstrom": [[5.39, 8.342, 6.118], [2.246, 3.444, 6.202], [2.34, 6.485, 8.186], [2.138, 9.0, 11.885], [9.183, 5.135, 11.011], [6.071, 9.362, 13.023], [1.194, 2.421, 5.484], [0.856, 8.887, 6.7], [7.917, 4.374, 10.339], [4.861, 2.137, 6.817], [2.404, 6.354, 6.557], [0.125, 1.775, 7.81], [9.531, 9.268, 10.824], [1.341, 10.381, 6.263], [5.27, 7.155, 8.434], [6.27, 3.005, 6.828], [5.158, 4.375, 8.677], [3.354, 3.57, 10.269], [1.397, 1.556, 11.777], [5.529, 6.915, 12.556], [3.773, 2.955, 5.91], [7.704, 4.504, 8.712], [0.189, 1.698, 12.827], [4.184, 4.734, 12.399], [3.962, 6.274, 6.188], [1.108, 8.76, 8.298], [2.285, 8.174, 10.48], [6.443, 4.4, 7.681], [5.823, 9.786, 6.732], [7.312, 9.922, 6.143], [7.414, 0.279, 10.542], [1.628, 7.661, 5.962], [5.709, 5.32, 12.479], [7.103, 1.75, 11.144], [0.986, 2.712, 8.79], [5.941, 8.342, 9.289], [6.418, 5.698, 6.689], [5.719, 9.681, 8.361], [2.15, 0.121, 11.794], [0.752, 8.594, 12.642], [4.353, 1.982, 8.368], [0.433, 1.247, 6.306], [5.031, 0.62, 6.258], [8.786, 10.09, 6.696], [9.635, 8.584, 12.334], [5.13, 8.621, 10.644], [3.499, 8.617, 12.71], [1.553, 7.498, 9.2], [9.752, 8.802, 6.433], [9.444, 0.815, 5.844], [1.853, 4.984, 5.867], [2.862, 4.129, 11.694], [0.196, 5.168, 10.427], [5.034, 8.395, 12.229], [2.815, 7.279, 16.275], [2.378, 2.771, 12.532], [7.316, 9.405, 14.062], [5.642, 2.308, 10.618], [0.121, 3.906, 9.437], [8.699, 10.322, 8.311], [7.529, 8.281, 9.566], [6.607, 4.906, 11.182], [6.491, 4.995, 13.862], [0.312, 6.625, 9.747], [1.301, 1.861, 10.174], [2.088, 3.343, 7.801], [1.52, 5.002, 11.381], [8.349, 9.695, 9.78], [4.675, 3.054, 9.527], [8.177, 2.792, 10.542], [8.802, 9.699, 13.329], [5.295, 6.881, 6.832], [6.216, 7.404, 19.848], [7.775, 0.526, 23.511], [7.447, 9.276, 21.698], [10.205, 5.776, 19.355], [3.936, 1.406, 16.378], [10.037, 7.191, 15.784], [10.216, 0.531, 23.461], [4.919, 9.283, 21.502], [0.965, 5.781, 17.798], [1.574, 3.288, 14.645], [1.085, 4.026, 21.987], [2.524, 4.025, 23.513], [4.966, 7.531, 23.46], [8.921, 5.776, 23.087], [6.179, 4.042, 19.948], [7.775, 4.026, 23.516], [2.198, 2.276, 21.699], [9.036, 3.4, 16.656], [5.39, 2.362, 19.069], [6.166, 0.562, 19.882], [4.564, 8.233, 16.529], [10.361, 4.084, 15.314], [2.525, 0.525, 23.513], [3.382, 5.621, 18.896], [4.626, 2.61, 15.048], [0.209, 0.575, 19.692], [7.447, 2.278, 21.7], [3.67, 5.776, 23.088], [3.671, 9.275, 23.087], [6.335, 4.028, 21.988], [7.156, 0.239, 14.961], [8.368, 7.543, 16.81], [10.309, 9.153, 19.14], [2.197, 9.276, 21.699], [0.855, 4.01, 19.881], [9.16, 9.653, 17.45], [1.237, 9.339, 17.852], [5.662, 6.526, 17.072], [0.478, 2.52, 17.727], [0.933, 7.522, 19.859], [1.962, 1.442, 15.693], [4.265, 10.026, 15.807], [5.308, 5.653, 19.002], [1.084, 0.526, 21.988], [8.921, 2.277, 23.089], [10.216, 4.032, 23.457], [10.17, 2.284, 21.503], [9.075, 4.314, 18.586], [7.776, 7.526, 23.512], [1.085, 7.527, 21.985], [8.92, 9.276, 23.087], [2.525, 7.525, 23.511], [10.169, 9.286, 21.501], [10.169, 5.785, 21.502], [5.656, 9.202, 19.294], [2.378, 4.166, 16.269], [8.377, 1.897, 18.245], [1.267, 6.067, 15.739], [2.197, 5.775, 21.698], [9.91, 2.433, 19.422], [6.335, 7.526, 21.987], [3.995, 8.597, 18.405], [6.334, 0.526, 21.986], [9.04, 7.341, 18.729], [7.448, 5.776, 21.701], [10.216, 7.532, 23.458], [6.583, 9.059, 17.522], [3.67, 2.276, 23.089], [4.92, 2.282, 21.504], [4.965, 4.03, 23.46], [4.966, 0.528, 23.459], [4.919, 5.785, 21.503], [7.305, 1.768, 12.746], [6.319, 2.009, 14.374], [6.12, 4.646, 15.967], [5.729, 1.239, 17.428], [5.442, 4.002, 17.702], [3.494, 2.274, 18.38], [8.014, 5.554, 16.191], [8.938, 7.228, 12.702], [2.296, 7.436, 18.364], [7.334, 3.009, 15.754], [9.479, 1.416, 15.766], [2.25, 3.991, 18.23], [0.505, 0.631, 16.86], [1.816, 5.176, 14.049], [8.162, 6.252, 14.151], [7.36, 8.062, 14.986], [9.066, 1.176, 13.766], [7.632, 0.492, 16.973]]}, "structure_after_r2SCAN": {"cell_angstrom": [10.5, 10.5, 29.0], "elements": "O Si O Si O O O Si Si Si Si O O O O O O O Si O O O O O O O O Si Si O O O Si Si Si Si O O O O O Si O Si Si O O Si O O O Si Si Si O O Si O O O O O O O O O O Si Si O O Si O O O Hf Hf O O O O Hf Hf O O Hf O O O Hf Hf O Hf O O O O O O Hf Hf Hf O Hf Hf O O O O O O O O O Hf Hf Hf O O O O Hf Hf O O O Hf O O Hf O Hf Hf O Hf O O O O Hf O O O O O Mg Sc O O O O O Mg O O Sc Sc O Mg O Mg Sc", "tags": "000111001000100001110011001000101100001100001110000111111100111110111110122111221122221221111121112222111211111111122221222222111121212122122222111111111111111111", "positions_angstrom": [[5.39, 8.342, 6.118], [2.246, 3.444, 6.202], [2.34, 6.485, 8.186], [2.232, 8.899, 11.833], [9.21, 5.036, 11.032], [6.154, 9.258, 12.934], [1.194, 2.421, 5.484], [0.856, 8.887, 6.7], [7.951, 4.313, 10.307], [4.861, 2.137, 6.817], [2.404, 6.354, 6.557], [0.125, 1.775, 7.81], [9.634, 9.25, 10.69], [1.341, 10.381, 6.263], [5.27, 7.155, 8.434], [6.27, 3.005, 6.828], [5.158, 4.375, 8.677], [3.399, 3.636, 10.458], [1.543, 1.421, 11.616], [5.553, 6.826, 12.536], [3.773, 2.955, 5.91], [7.704, 4.504, 8.712], [0.303, 1.544, 12.668], [4.322, 4.602, 12.537], [3.962, 6.274, 6.188], [1.108, 8.76, 8.298], [2.377, 8.072, 10.452], [6.443, 4.4, 7.681], [5.823, 9.786, 6.732], [7.312, 9.922, 6.143], [7.416, 0.201, 10.509], [1.628, 7.661, 5.962], [5.794, 5.234, 12.441], [7.094, 1.694, 11.038], [0.986, 2.712, 8.79], [5.941, 8.342, 9.289], [6.418, 5.698, 6.689], [5.719, 9.681, 8.361], [2.276, -0.006, 11.642], [0.83, 8.528, 12.562], [4.353, 1.982, 8.368], [0.433, 1.247, 6.306], [5.031, 0.62, 6.258], [8.786, 10.09, 6.696], [9.742, 8.496, 12.151], [5.114, 8.586, 10.631], [3.549, 8.51, 12.715], [1.553, 7.498, 9.2], [9.752, 8.802, 6.433], [9.444, 0.815, 5.844], [1.853, 4.984, 5.867], [2.808, 4.156, 12.017], [0.216, 5.172, 10.419], [5.075, 8.301, 12.196], [2.883, 6.806, 15.814], [2.491, 2.514, 12.452], [7.447, 9.174, 13.898], [5.645, 2.264, 10.57], [0.121, 3.906, 9.437], [8.699, 10.322, 8.311], [7.531, 8.247, 9.558], [6.633, 4.851, 11.111], [6.721, 4.932, 13.74], [0.283, 6.644, 9.74], [1.381, 1.787, 10.068], [2.088, 3.343, 7.801], [1.542, 5.016, 11.31], [8.369, 9.65, 9.74], [4.609, 3.085, 9.566], [8.195, 2.722, 10.46], [8.888, 9.555, 13.154], [5.295, 6.881, 6.832], [6.285, 7.032, 19.478], [7.901, 0.144, 23.119], [7.572, 8.894, 21.306], [10.328, 5.415, 18.98], [3.976, 0.911, 16.046], [10.071, 6.737, 15.319], [10.341, 0.149, 23.068], [5.044, 8.9, 21.109], [1.015, 5.428, 17.355], [1.426, 2.669, 14.362], [1.21, 3.644, 21.594], [2.65, 3.643, 23.121], [5.091, 7.149, 23.068], [9.046, 5.394, 22.694], [6.264, 3.664, 19.562], [7.9, 3.644, 23.123], [2.323, 1.894, 21.306], [9.133, 3.142, 16.331], [5.395, 2.001, 18.723], [6.255, 0.179, 19.491], [4.591, 7.754, 16.097], [10.384, 3.951, 14.905], [2.651, 0.143, 23.12], [3.432, 5.268, 18.523], [4.618, 2.09, 14.737], [0.36, 0.21, 19.256], [7.573, 1.895, 21.307], [3.795, 5.393, 22.695], [3.796, 8.892, 22.694], [6.46, 3.646, 21.596], [7.338, -0.018, 14.841], [8.437, 7.197, 16.523], [10.467, 8.77, 18.757], [2.323, 8.894, 21.306], [0.999, 3.662, 19.501], [9.331, 9.331, 17.059], [1.374, 8.929, 17.46], [5.778, 6.197, 16.747], [0.604, 2.225, 17.359], [1.079, 7.131, 19.474], [2.026, 0.946, 15.369], [4.431, 9.572, 15.452], [5.351, 5.284, 18.68], [1.209, 0.144, 21.595], [9.046, 1.895, 22.696], [10.341, 3.649, 23.065], [10.295, 1.901, 21.11], [9.179, 3.929, 18.326], [7.901, 7.144, 23.12], [1.21, 7.144, 21.592], [9.046, 8.894, 22.695], [2.65, 7.143, 23.118], [10.294, 8.903, 21.109], [10.294, 5.403, 21.109], [5.676, 8.813, 18.93], [2.32, 3.736, 15.875], [8.567, 1.52, 17.849], [1.302, 5.575, 15.29], [2.323, 5.393, 21.306], [10.06, 2.087, 19.052], [6.46, 7.144, 21.594], [4.068, 8.172, 17.971], [6.46, 0.144, 21.594], [9.182, 7.014, 18.404], [7.573, 5.393, 21.308], [10.342, 7.149, 23.065], [6.788, 8.678, 17.283], [3.796, 1.893, 22.696], [5.045, 1.9, 21.112], [5.09, 3.648, 23.067], [5.091, 0.146, 23.066], [5.044, 5.403, 21.111], [7.363, 1.66, 12.631], [6.369, 1.63, 14.232], [6.292, 4.394, 15.714], [5.77, 0.857, 17.111], [5.396, 3.662, 17.356], [3.519, 1.855, 18.038], [8.159, 5.185, 16.132], [9.05, 7.132, 12.445], [2.358, 7.03, 17.91], [7.42, 2.722, 15.497], [9.81, 1.343, 15.296], [2.346, 3.606, 17.823], [0.522, 0.283, 16.547], [2.075, 4.557, 13.574], [8.518, 6.012, 13.875], [7.499, 7.788, 14.74], [9.095, 1.037, 13.468], [7.64, 0.07, 16.831]]}, "run_times": ["melt and quench of 2 cells with the learned potential PET-MAD, 64 runs (162 atoms): 2,001 to 4,975 s each on 4 vCPUs (AMD EPYC, Intel Xeon).", "r²SCAN relaxation, 128 runs (162 atoms): 108 to 693 s each on 16 vCPUs (AMD EPYC, Intel Xeon).", "HSE06 single point, 4 runs (162 atoms): 415 to 692 s each on 16 vCPUs (AMD EPYC)."]}